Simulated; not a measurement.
{"formula": "Cs6PbCl8", "space_group": "R-3", "property": "spin–orbit splittings at the band edges", "method": {"name": "r²SCAN with spin–orbit coupling", "program": "dft", "known_error": "In our tests on 11 semiconductors with no atom heavier than tellurium, r²SCAN's split-off energies were typically 5% under the measured ones (in Carrier and Wei, arXiv:cond-mat/0403409), while its gaps are usually too narrow, and its spin splittings have had only one test against measurement (Sakano et al., arXiv:1205.3005)."}, "notes": ["The bands, and so the gap, were made self-consistent with spin–orbit coupling, with no atom moved.", "The crystal has an inversion, which with time reversal keeps every level twofold, so no band's spins are split.", "The ground state's gap with the coupling is from another run, whose band edges were sought in another way.", "Coordinates of k are in the reciprocal axes of the conventional cell.", "The remaining notes are on the crystal's structure and ground state.", "Without spin–orbit coupling, the gap in r²SCAN+rVV10 of a halide of Tl or Pb is typically about 10% too narrow.", "With spin–orbit coupling a gap in r²SCAN+rVV10 is usually too narrow, so it needn't be nearer the real one than the gap without."], "values": {"r²SCAN_gap_without_the_coupling_eV": 4.93, "r²SCAN_gap_with_the_coupling_eV": 4.04, "valence_top_at": "near k = (0, 0, 1)", "conduction_bottom_at": "near k = (0.23, 0.38, 0.35)", "valence_spin_splitting_meV": 0, "valence_spin_splitting_coefficient_α_eV_Å": 0, "conduction_spin_splitting_meV": 0, "conduction_spin_splitting_coefficient_α_eV_Å": 0}, "structure": {"cell": {"a": 9.92, "c": 20.004}, "sites": [["Cs", "18f", 0.0168, 0.4079, 0.9174], ["Pb", "3a", 0, 0, 0], ["Cl", "6c", 0, 0, 0.3437], ["Cl", "18f", 0.0081, 0.2465, 0.0811]], "relaxed_in": "r²SCAN+rVV10", "starting_structure": "a calculated one from the Alexandria database"}, "ground_state": {"method": "r²SCAN+rVV10", "program": "dft", "energy_above_hull_meV_per_atom": 29, "magnetic_order": "none"}, "notes_on_the_results": {"notes": ["Without the coupling, the conduction edge at the zone-boundary point k = (0, 0, 1.5) has three levels within 338 meV. With it, the second pair of levels there lies 1.26 eV higher than the first, and the third 1.49 eV higher. The closest fit to one threefold level has a split-off energy of 1.34 eV. That doesn't count as a value, since levels so far apart may be unrelated, and fit by chance.", "Without the coupling, the valence edge isn't a threefold level that lies clear of the other bands, so it gets no split-off energy."]}, "run_times": {"this_property": ["r²SCAN single point, 2 runs (15 atoms): 8 s (3×3×3 k-mesh) and 24 s (80 k-points) on 4 vCPUs (Intel Xeon).", "r²SCAN single point with band energies, 2 runs (15 atoms, 3×3×3 k-mesh): 20 s (bands at 39 k-points) and 25 s (bands at 53 k-points) on 16 vCPUs (Intel Xeon).", "r²SCAN+SOC single point with band energies (15 atoms, 3×3×3 k-mesh, with a search for the band edges over many further k-points): 17 s on 16 vCPUs (Intel Xeon).", "Together these used 19 vCPU-minutes."]}}